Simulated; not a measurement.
{"series": "Ions by the loss of H from PH₃₋ₙ(OiPr)ₙ, in the gas", "what_changes": "the number of H ligands that OiPr replaces, n", "about": "These values are gathered from the members' own records, and the series may have further members that aren't given here. A pair of members is compared in the methods that have both. The methods disagree on it if two put it in opposite orders, each by more than any stated margin, and it's otherwise too close to tell if one is within that margin. Signs are counted likewise. A percentage is null where the mean size is within the margin. Agreement between methods doesn't show that they're right.", "quantities": [{"quantity": "the threshold at 0 K of dissociative attachment, with the electron on what is lost, in eV", "methods_and_checks": ["A threshold is the least energy that an electron has to bring for the parts at rest, with no barrier or resonance calculated, and a negative one means that the step gives out energy. Single points in PySCF, in a triple-zeta basis with diffuse functions (quadruple zeta for CCSD(T)), on ωB97X-D3(BJ) structures, with a shared spin–orbit shift and, unless the value is vertical, zero-point energy. A member may never have been made. Each ion has the lowest form that any start reached. Other isomers weren't searched for, and may lie lower. Thresholds of attachment aren't checked against measurements."], "members": [{"member": "e⁻ + PH3 → PH2 + H⁻", "ωB97M-V": 2.74, "PBE0-D3(BJ)": 2.78, "r²SCAN-D4": 2.67, "B2GP-PLYP-D3(BJ)": 2.87, "CCSD(T)": 2.75}, {"member": "e⁻ + PH2(OiPr) → PH(OiPr) + H⁻", "ωB97M-V": 2.51, "PBE0-D3(BJ)": 2.54, "r²SCAN-D4": 2.43, "B2GP-PLYP-D3(BJ)": 2.66, "CCSD(T)": 2.54}], "agreement": {"margin": 0.05, "all methods": {"on_each_member's_sign": {"agree": 2, "disagree": 0}, "on_each_pair's_order": {"agree": 1, "disagree": 0}}, "PBE0-D3(BJ) against ωB97M-V": {"on_each_member's_sign": {"agree": 2, "disagree": 0}, "on_each_pair's_order": {"agree": 1, "disagree": 0}, "mean_difference": 0.035, "mean_absolute_difference_as_percent_of_the_mean_size": 1.3, "mean_absolute_difference_in_changes_between_members_as_percent_of_their_mean_size": 4.3}, "r²SCAN-D4 against ωB97M-V": {"on_each_member's_sign": {"agree": 2, "disagree": 0}, "on_each_pair's_order": {"agree": 1, "disagree": 0}, "mean_difference": -0.075, "mean_absolute_difference_as_percent_of_the_mean_size": 2.9, "mean_absolute_difference_in_changes_between_members_as_percent_of_their_mean_size": 4.3}, "B2GP-PLYP-D3(BJ) against ωB97M-V": {"on_each_member's_sign": {"agree": 2, "disagree": 0}, "on_each_pair's_order": {"agree": 1, "disagree": 0}, "mean_difference": 0.14, "mean_absolute_difference_as_percent_of_the_mean_size": 5.3, "mean_absolute_difference_in_changes_between_members_as_percent_of_their_mean_size": 8.7}, "CCSD(T) against ωB97M-V": {"on_each_member's_sign": {"agree": 2, "disagree": 0}, "on_each_pair's_order": {"agree": 1, "disagree": 0}, "mean_difference": 0.02, "mean_absolute_difference_as_percent_of_the_mean_size": 0.8, "mean_absolute_difference_in_changes_between_members_as_percent_of_their_mean_size": 8.7}}}, {"quantity": "the threshold at 0 K of dissociative ionisation, in eV", "methods_and_checks": ["A threshold is the least energy that an electron has to bring for the parts at rest, with no barrier or resonance calculated, and a negative one means that the step gives out energy. Single points in PySCF, in a triple-zeta basis with diffuse functions (quadruple zeta for CCSD(T)), on ωB97X-D3(BJ) structures, with a shared spin–orbit shift and, unless the value is vertical, zero-point energy. A member may never have been made. Each ion has the lowest form that any start reached. Other isomers weren't searched for, and may lie lower. The check that follows covers only the members that are marked as within it. On 16 measured thresholds of dissociative ionisation (of halomethanes, three hydrides and three carbonyls), ωB97M-V is off by a mean of 0.25 eV (2.1%), which passes the limit of 3% that was set beforehand, as do its trends."], "members": [{"member": "e⁻ + PH3 → PH2⁺ + H + 2 e⁻", "ωB97M-V": 13.18, "PBE0-D3(BJ)": 13.35, "r²SCAN-D4": 13.51, "B2GP-PLYP-D3(BJ)": 13.18, "CCSD(T)": 13.26}, {"member": "e⁻ + PH2(OiPr) → PH(OiPr)⁺ + H + 2 e⁻", "ωB97M-V": 10.74, "PBE0-D3(BJ)": 10.8, "r²SCAN-D4": 10.81, "B2GP-PLYP-D3(BJ)": 10.68, "CCSD(T)": 10.8}], "agreement": {"margin": 0.05, "all methods": {"on_each_member's_sign": {"agree": 2, "disagree": 0}, "on_each_pair's_order": {"agree": 1, "disagree": 0}}, "PBE0-D3(BJ) against ωB97M-V": {"on_each_member's_sign": {"agree": 2, "disagree": 0}, "on_each_pair's_order": {"agree": 1, "disagree": 0}, "mean_difference": 0.115, "mean_absolute_difference_as_percent_of_the_mean_size": 1.0, "mean_absolute_difference_in_changes_between_members_as_percent_of_their_mean_size": 4.5}, "r²SCAN-D4 against ωB97M-V": {"on_each_member's_sign": {"agree": 2, "disagree": 0}, "on_each_pair's_order": {"agree": 1, "disagree": 0}, "mean_difference": 0.2, "mean_absolute_difference_as_percent_of_the_mean_size": 1.7, "mean_absolute_difference_in_changes_between_members_as_percent_of_their_mean_size": 10.7}, "B2GP-PLYP-D3(BJ) against ωB97M-V": {"on_each_member's_sign": {"agree": 2, "disagree": 0}, "on_each_pair's_order": {"agree": 1, "disagree": 0}, "mean_difference": -0.03, "mean_absolute_difference_as_percent_of_the_mean_size": 0.3, "mean_absolute_difference_in_changes_between_members_as_percent_of_their_mean_size": 2.5}, "CCSD(T) against ωB97M-V": {"on_each_member's_sign": {"agree": 2, "disagree": 0}, "on_each_pair's_order": {"agree": 1, "disagree": 0}, "mean_difference": 0.07, "mean_absolute_difference_as_percent_of_the_mean_size": 0.6, "mean_absolute_difference_in_changes_between_members_as_percent_of_their_mean_size": 0.8}}}, {"quantity": "the threshold at 0 K of dissociative attachment, with the electron on what remains, in eV", "methods_and_checks": ["A threshold is the least energy that an electron has to bring for the parts at rest, with no barrier or resonance calculated, and a negative one means that the step gives out energy. Single points in PySCF, in a triple-zeta basis with diffuse functions (quadruple zeta for CCSD(T)), on ωB97X-D3(BJ) structures, with a shared spin–orbit shift and, unless the value is vertical, zero-point energy. A member may never have been made. Each ion has the lowest form that any start reached. Other isomers weren't searched for, and may lie lower. Thresholds of attachment aren't checked against measurements."], "members": [{"member": "e⁻ + PH3 → PH2⁻ + H", "ωB97M-V": 2.28, "PBE0-D3(BJ)": 2.22, "r²SCAN-D4": 2.23, "B2GP-PLYP-D3(BJ)": 2.28, "CCSD(T)": 2.25}, {"member": "e⁻ + PH2(OiPr) → PH(OiPr)⁻ + H", "ωB97M-V": 2.43, "PBE0-D3(BJ)": 2.39, "r²SCAN-D4": 2.39, "B2GP-PLYP-D3(BJ)": 2.44, "CCSD(T)": 2.41}], "agreement": {"margin": 0.05, "all methods": {"on_each_member's_sign": {"agree": 2, "disagree": 0}, "on_each_pair's_order": {"agree": 1, "disagree": 0}}, "PBE0-D3(BJ) against ωB97M-V": {"on_each_member's_sign": {"agree": 2, "disagree": 0}, "on_each_pair's_order": {"agree": 1, "disagree": 0}, "mean_difference": -0.05, "mean_absolute_difference_as_percent_of_the_mean_size": 2.1, "mean_absolute_difference_in_changes_between_members_as_percent_of_their_mean_size": 13.3}, "r²SCAN-D4 against ωB97M-V": {"on_each_member's_sign": {"agree": 2, "disagree": 0}, "on_each_pair's_order": {"agree": 1, "disagree": 0}, "mean_difference": -0.045, "mean_absolute_difference_as_percent_of_the_mean_size": 1.9, "mean_absolute_difference_in_changes_between_members_as_percent_of_their_mean_size": 6.7}, "B2GP-PLYP-D3(BJ) against ωB97M-V": {"on_each_member's_sign": {"agree": 2, "disagree": 0}, "on_each_pair's_order": {"agree": 1, "disagree": 0}, "mean_difference": 0.005, "mean_absolute_difference_as_percent_of_the_mean_size": 0.2, "mean_absolute_difference_in_changes_between_members_as_percent_of_their_mean_size": 6.7}, "CCSD(T) against ωB97M-V": {"on_each_member's_sign": {"agree": 2, "disagree": 0}, "on_each_pair's_order": {"agree": 1, "disagree": 0}, "mean_difference": -0.025, "mean_absolute_difference_as_percent_of_the_mean_size": 1.1, "mean_absolute_difference_in_changes_between_members_as_percent_of_their_mean_size": 6.7}}}]}